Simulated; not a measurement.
{"formula": "Tl2U3SbO12", "space_group": "C2/m", "property": "orbital make-up of the electronic states", "method": {"name": "r²SCAN+U (U = 1 eV on uranium), with Löwdin's projections of the states", "program": "dft", "known_error": "We haven't tested it with a U on an f shell, and without a U another choice of orbitals often changes a share by 10 to 60% of itself, and typically moves a centre by 0.1 eV, or by 0.3 for an early metal's d and 0.7 for a metal's p."}, "notes": ["The DFT code projects the states on free atoms' orbitals, made orthogonal by Löwdin's method, and our own script averages over energy, so counts and shares are approximate.", "A shell's centre is the mean energy of the middle 80% of its filled states, over all its element's atoms, and its marks are the means around their 10% and 90% points. Its count includes its share of the bonds, so a formally empty shell has one too.", "What a shell has below the lowest energy that is counted, as in the 2s bands of N, O and F, is left out, so its count can be short.", "Energies are from the valence-band top, and states are counted down to −12 eV, or −17 for Tl 6s and Sb 5s. A shell may have gaps between its marks, so its centre is a mean and needn't be a level. Weight in a distant band can pull a mark far out, and the centre too.", "The U lowers the filled states of the shell that it acts on and raises the empty ones, so these figures depend on its size.", "In reality the 5f states of U are much changed by spin–orbit coupling and by correlation, which are left out, so their figures are only a rough guide.", "The shares of the highest filled and the lowest empty state are means over any states that are degenerate with them. Those within 0.3 eV can differ, since a flatter band nearby can outweigh that state.", "Most metals' empty p shells aren't projected on, so their neighbours' counts and shares take in part of that weight.", "The d shell of U is wide enough to take in part of the neighbours' states, so its weight in the filled states can be too high.", "These states are calculated without spin–orbit coupling, which would split Sb 5p and Tl 6p.", "The remaining notes are on the crystal's structure and ground state.", "The ground state's moments on uranium are the spins alone, without the orbital moments that spin–orbit coupling brings. The real moments on uranium, and their order, may be quite different, or they may vanish.", "In our tests on UO₂, CeO₂ and CeF₃, the gap in r²SCAN+U was about 1 to 3 eV too narrow (against the measured gaps in Chen and Kaltsoyannis, J. Phys. Chem. C 126, 11426, 2022; Lukens et al., Chemical Science, 2023; and Itoh et al., Journal of Luminescence, 2009).", "With spin–orbit coupling a gap in r²SCAN+U is usually too narrow, so it needn't be nearer the real one than the gap without.", "r²SCAN+U can choose the wrong magnetic order, or give one to a crystal that really has none.", "With a U, an order of the f orbitals can distort a crystal far more than it really does."], "caution": "The crystal's structure or ground state is in some doubt; see the notes after the results.", "structure": {"cell": {"a": 13.171, "b": 7.969, "c": 7.702, "beta": 123.42}, "sites": [["Tl", "4i", 0.3084, 0, 0.9672], ["U", "2a", 0, 0, 0], ["U", "4f", 0.25, 0.25, 0.5], ["Sb", "2c", 0, 0, 0.5], ["O", "4i", 0.0613, 0, 0.7993], ["O", "4i", 0.3119, 0, 0.569], ["O", "8j", 0.1234, 0.1741, 0.5633], ["O", "8j", 0.1319, 0.1929, 0.1905]], "relaxed_in": "r²SCAN+U (U = 1 eV on uranium)", "starting_structure": "a calculated one from the Alexandria database"}, "values": {"filled_shells": {"Tl 6s": {"electrons_per_atom": 1.9, "centre_eV": -3.76, "lower_mark_eV": -5.4, "upper_mark_eV": -1.9}, "Tl 6p": {"electrons_per_atom": 0.4, "centre_eV": -3.03, "lower_mark_eV": -4.8, "upper_mark_eV": -1.5}, "U 6d": {"electrons_per_atom": 1.6, "centre_eV": -4.02, "lower_mark_eV": -5.5, "upper_mark_eV": -2.4}, "U 5f": {"electrons_per_atom": 2.4, "centre_eV": -2.41, "lower_mark_eV": -4.0, "upper_mark_eV": -0.3}, "Sb 5s": {"electrons_per_atom": 0.7, "centre_eV": -8.83, "lower_mark_eV": -15.0, "upper_mark_eV": -6.7}, "Sb 5p": {"electrons_per_atom": 1.0, "centre_eV": -5.29, "lower_mark_eV": -6.0, "upper_mark_eV": -3.4}, "O 2p": {"electrons_per_atom": 4.6, "centre_eV": -2.89, "lower_mark_eV": -5.1, "upper_mark_eV": -1.4}}, "shares_within_0.3_eV_of_the_valence_band_top_percent": {"U 5f": 99}, "shares_within_0.3_eV_of_the_conduction_band_bottom_percent": {"U 5f": 99}, "shares_of_the_highest_filled_state_percent": {"U 5f": 99}, "shares_of_the_lowest_empty_state_percent": {"U 5f": 98, "Tl 6p": 1, "O 2p": 1}, "other_spins_edge_below_the_valence_band_top_eV": 0.89, "other_spins_edge_above_the_conduction_band_bottom_eV": 0.01, "top_and_bottom_have_opposite_spins": true}, "ground_state": {"method": "r²SCAN+U", "program": "dft", "energy_above_hull_meV_per_atom": 36, "magnetic_order": "ferromagnetic", "kind_of_order_is_decided_in_this_method": false}, "notes_on_the_results": {"notes": ["The remaining notes are on the crystal's structure and ground state.", "The crystal's relaxation moved far from the starting structure.", "The crystal's relaxation began in space group R-3m with 18 atoms in the primitive cell, and didn't keep that symmetry.", "The magnetic order is undecided, since the lowest states are too close to rank with confidence. The spins lie 7.7 Å or more apart and hardly couple, so they would be paramagnetic at all but the lowest temperatures.", "The electrons with a U may settle in several states, and this is the lowest that a search found in this cell."]}, "run_times": {"this_property": ["r²SCAN+U single point with density of states (18 atoms, 4×4×4 k-mesh, 9×9×9 k-mesh for the density of states, spin-polarised): 2.5 min on 16 vCPUs (Intel Xeon)."]}}